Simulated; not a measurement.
{"formula": "Ag4Br2Cl5", "space_group": "P-1", "property": "orbital make-up of the electronic states", "method": {"name": "r²SCAN+rVV10, with Löwdin's projections of the states", "program": "our DFT code", "known_error": "In our tests on 61 crystals, our DFT code and VASP agreed within 0.05 eV on a centre and 1 point on a share nine times in ten, but another choice of orbitals often changes a share by 10 to 60% of itself, and typically moves a centre by 0.1 eV, or by 0.3 for an early metal's d and 0.7 for a metal's p."}, "notes": ["Our DFT code projects the states on free atoms' orbitals, made orthogonal by Löwdin's method, and our own script averages over energy, so counts and shares are approximate.", "A shell's centre is the mean energy of the middle 80% of its filled states, over all its element's atoms, and its marks are the means around their 10% and 90% points. Its count includes its share of the bonds, so a formally empty shell has one too.", "Energies are from the Fermi level, and states are counted down to −12 eV, or −17 for Br 4p and Cl 3p. A shell may have gaps between its marks, so its centre is a mean and needn't be a level. Weight in a distant band can pull a mark far out, and the centre too.", "Densities of states are of both spins, and are converged to about 5%, except beside narrow peaks and in dips. Those at the Fermi level are averaged over about 0.1 eV, so beside a steep edge they take in its tail.", "The rest of the states lies in shells that aren't named, such as most elements' outer s, or in no orbital, as between the atoms. Most metals' empty p shells aren't projected on, so their neighbours' counts and shares take in part of that weight.", "These states are calculated without spin–orbit coupling, which would split Br 4p."], "caution": "The crystal's structure or ground state is in some doubt; see the notes after the results.", "values": {"filled_shells": {"Ag 4d": {"electrons_per_atom": 9.7, "centre_eV": -2.97, "lower_mark_eV": -4.9, "upper_mark_eV": -1.1}, "Br 4p": {"electrons_per_atom": 5.3, "centre_eV": -2.49, "lower_mark_eV": -4.7, "upper_mark_eV": -0.6}, "Cl 3p": {"electrons_per_atom": 5.5, "centre_eV": -2.74, "lower_mark_eV": -5.0, "upper_mark_eV": -0.8}}, "states_at_the_fermi_level_per_eV_per_atom": 0.45, "mean_states_per_eV_per_atom_in_ranges_from_the_fermi_level": {"−1.5 to 0 eV": 1.02, "−0.3 to 0 eV": 0.78, "0 to 0.3 eV": 0.31, "0 to 1.5 eV": 0.18}, "shares_at_the_fermi_level_percent": {"Cl 3p": 36, "Ag 4d": 34, "Br 4p": 28, "the rest": 2}, "states_at_the_fermi_level_per_eV_per_atom_of_its_element": {"Ag 4d": 0.42, "Br 4p": 0.7, "Cl 3p": 0.35}}, "structure": {"cell": {"a": 6.512, "b": 6.953, "c": 7.039, "alpha": 77.38, "beta": 70.16, "gamma": 69.54}, "sites": [["Ag", "2i", 0.2467, 0.6035, 0.2616], ["Ag", "2i", 0.3646, 0.0526, 0.7831], ["Br", "2i", 0.247, 0.9087, 0.4394], ["Cl", "1a", 0, 0, 0], ["Cl", "2i", 0.1848, 0.3908, 0.6453], ["Cl", "2i", 0.4367, 0.2784, 0.0697]], "relaxed_in": "r²SCAN+rVV10", "starting_structure": "a calculated one from the Alexandria database"}, "ground_state": {"method": "r²SCAN+rVV10", "program": "our DFT code", "energy_above_hull_meV_per_atom": 63, "magnetic_order": "none"}, "notes_on_the_results": {"notes": ["Within 1.5 eV of the Fermi level the density of states, per eV and atom and averaged over about 0.1 eV, is highest (1.54) at −1.45 eV. Within 1.5 eV of the Fermi level it is lowest (0.000) at the upper end of that range.", "The remaining notes are on the crystal's structure and ground state.", "By the formula's charges, there are holes on its Ag or its anions, which r²SCAN+rVV10 may spread too far. So the real crystal may have moments or a gap, as most other salts with such holes do in our calculations."]}, "run_times": {"this_property": ["Our DFT code, r²SCAN+rVV10 single point with density of states (11 atoms, 6×6×6 k-mesh, 1,100-point k-mesh for the density of states): 97 s on 16 vCPUs (Intel Xeon)."]}}